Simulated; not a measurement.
{"formula": "CaAl2Br8", "space_group": "C2/m", "property": "band gap", "method": {"name": "HSE06, without phonons or spin–orbit coupling, but for the values that name the coupling", "program": "dft"}, "caution": "The crystal's structure or ground state is in some doubt; see the notes after the results.", "structure": {"cell": {"a": 13.671, "b": 8.131, "c": 6.539, "beta": 95.88}, "sites": [["Ca", "2a", 0, 0, 0], ["Al", "4i", 0.1842, 0, 0.635], ["Br", "4i", 0.1791, 0, 0.2781], ["Br", "4i", 0.3445, 0, 0.7628], ["Br", "8j", 0.0972, 0.2257, 0.744]], "relaxed_in": "r²SCAN+rVV10", "starting_structure": "a calculated one from the Open Quantum Materials Database"}, "values": {"band_gap_eV": 5.23, "gap_type": "direct", "valence_top_at": "Γ", "conduction_bottom_at": "Γ", "least_direct_gap_eV": 5.23, "band_gap_with_spin_orbit_eV": 5.16}, "ground_state": {"method": "r²SCAN+rVV10", "program": "dft", "energy_above_hull_meV_per_atom": 0, "band_gap_eV": 4.57, "magnetic_order": "none"}, "notes_on_the_results": {"notes": ["The gap with spin–orbit coupling is HSE06's, less the 0.07 eV that the coupling takes from the gap in r²SCAN on this structure.", "The remaining notes are on the crystal's structure and ground state.", "The crystal's relaxation moved far from the starting structure."], "on_the_method": {"known_error": "In our tests on ten ionic halides to which it gave 4 to 6 eV, HSE06 was 1.1 to 2.6 eV narrower than the measured band gap."}}, "run_times": {"this_property": ["HSE06 single point with band energies (11 atoms, 18 k-points, bands at 4 k-points): 15 s on 16 vCPUs (AMD EPYC).", "r²SCAN single point, 2 runs (11 atoms): 9 s (30 k-points) and 21 s (120 k-points) on 4 vCPUs (Intel Xeon).", "r²SCAN single point with band energies (11 atoms, 30 k-points, bands at 67 k-points): 13 s on 16 vCPUs (Intel Xeon).", "r²SCAN single point with band energies (11 atoms, 30 k-points, bands at 5 k-points): 8 s on 4 vCPUs (Intel Xeon).", "r²SCAN+SOC single point with band energies (11 atoms, 30 k-points, with a search for the band edges over many further k-points): 19 s on 16 vCPUs (Intel Xeon).", "Together these used 15 vCPU-minutes.", "Of these, the runs added for a study of the band edges with spin–orbit coupling (methods run: r²SCAN, r²SCAN+SOC) used 11 vCPU-minutes.", "A calculation may also rest on runs that weren't added for it."]}}